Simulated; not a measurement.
{"formula": "Fe3Co4Si", "space_group": "I4/mmm", "property": "surface energy and work function", "of": {"face": "(1 0 1)", "terminations": ["Co, with Si at 0.47 Å beneath it as cut", "Fe, with Co at 0.48 Å, Fe at 0.95 Å, Co at 1.42 Å and Fe at 1.90 Å beneath it as cut"]}, "method": {"name": "r²SCAN on a slab", "program": "dft", "known_error": "In our r²SCAN tests on four faces of Fe and Ni, work functions were 0.25 to 1.0 eV too low, and Fe's mean surface energy matched measurement; other magnets' are untested."}, "notes": ["The slab was started in the crystal's magnetic order, and no other was tried at the face.", "The surface stress is rough: in our test on one face of a metal, it went from 0.8 to 1.9 N/m with the mesh and the thickness.", "The moments are sizes, for each element's outermost atoms, however deep those lie. Each is within a sphere whose radius is about 0.4 of its atom's shortest bond, so a change in that bond at the face changes the value by that alone.", "The cut breaks 33.5 Fe–Co (2.43 to 2.46 Å), 20.9 Co–Co (2.82 to 2.83 Å), 12.6 Fe–Si (2.79 to 2.82 Å), 8.4 Co–Si (2.44 Å) and 8.4 Fe–Fe (2.83 Å) bonds per nm², for the two new faces together.", "The slab's two sides differ, so its energy and stress are their means, and any pair of numbers is in the order of the terminations.", "The slab is bare and stoichiometric. A learned potential (PET-OMat) chose its cut and starting positions, from which r²SCAN relaxed it, with its middle held. A reconstruction may have been missed, and no other thickness was tried.", "The remaining notes are on the crystal's structure and ground state.", "r²SCAN puts the magnetic metals Cr, Fe and Co too low in energy beside many of their compounds, so one that has been made can seem unstable, most of all where that element is among its competing phases.", "r²SCAN can give a metal moments that are too large, or that the real one lacks, and can choose the wrong order."], "structure": {"cell": {"a": 3.995, "c": 11.263}, "sites": [["Fe", "2a", 0, 0, 0], ["Fe", "4e", 0, 0, 0.2525], ["Co", "8g", 0, 0.5, 0.1244], ["Si", "2b", 0, 0, 0.5]], "relaxed_in": "r²SCAN", "starting_structure": "a calculated one from the Alexandria database", "slab": {"atoms": 24, "thickness_A": 11.3, "surface_cell": {"a": 3.99, "b": 6.3, "gamma": 108.5}}}, "values": {"mean_surface_energy_J_per_m2": 2.75, "work_function_eV": [4.17, 4.28], "mean_tensile_surface_stress_averaged_over_directions_N_per_m": 2.4, "outer_atoms_move_out_from_slab_middle_A": [{"Co": -0.15}, {"Fe": -0.12}], "moment_within_spheres_of_topmost_atoms_μB": [{"Co": 1.93, "Fe": 3.11}, {"Co": 1.69, "Fe": 3.23}], "their_moment_within_spheres_in_the_crystal_μB": [{"Co": 1.76, "Fe": 3.13}, {"Co": 1.76, "Fe": 3.13}]}, "ground_state": {"method": "r²SCAN", "program": "dft", "energy_above_hull_meV_per_atom": 13, "magnetic_order": "ferromagnetic"}, "notes_on_the_results": {"notes": ["Another cut of this face gives 2.76 J/m², as the mean of its two sides.", "Another cut of this face gives 2.77 J/m²."]}, "run_times": {"this_property": ["The learned potential PET-OMat, first guess at the structure, which DFT may not use (8 atoms): 12 s on 4 vCPUs (AMD EPYC).", "The learned potential PET-OMat, screening and relaxations of candidate slabs, 3 runs (at most 96 atoms): from 30 s (1 face) to 2.5 min (14 faces) on 16 vCPUs (AMD EPYC), summing to 3.5 min.", "r²SCAN relaxation in a fixed cell (48 atoms, 49 k-points, spin-polarised, cell with vacuum, 4 steps): 2.7 min on 16 vCPUs (AMD EPYC).", "r²SCAN single point, 2 runs (spin-polarised): 1.9 min (8 atoms, 3,300 k-points) and 4.2 min (48 atoms, 100 k-points, cell with vacuum) on 16 vCPUs (Intel Xeon).", "r²SCAN single point (8 atoms, 3,528 k-points, spin-polarised): 1.8 min on 4 vCPUs (AMD EPYC 9R45).", "r²SCAN relaxation in a fixed cell, 5 runs (spin-polarised, cell with vacuum): from 32 s (16 atoms, 100 k-points, 5 steps) to 7.2 min (48 atoms, 40 k-points, 5 steps) on 16 vCPUs, summing to 16 min.", "r²SCAN single point, 8 runs (spin-polarised): from 50 s (16 atoms, 196 k-points, cell with vacuum) to 8.7 min (48 atoms, 70 k-points, cell with vacuum) on 16 vCPUs (Intel Xeon), summing to 24 min.", "Together these used 14 vCPU-hours.", "These runs were for 6 cuts of its faces together."]}}